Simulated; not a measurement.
{"formula": "MnO(SO4)", "space_group": "C2/c", "property": "magnetic ordering temperature, exchange couplings and magnons", "method": {"name": "r²SCAN+U (U = 1.7 eV on Mn) fit to collinear orders' energies, with a classical Monte Carlo", "program": "The DFT code and UppASD 6.0.2", "known_error": "On oxides and fluorides with a U it was mostly too low, and came within a quarter of the measured ordering temperature for 7 of 9 in our first test but only 1 of 11 in a second, where it gave 0.1 to 2 times the measured one, and it was far too high for a ferromagnetic iodide."}, "notes": ["The couplings are from the energies of collinear orders, with the relaxed crystal held. 20 runs were made, in cells of up to 28 atoms. The k-meshes have 60 to 128 points.", "The magnons are from linear spin-wave theory without anisotropy.", "The Curie–Weiss temperature is much rougher than an ordering temperature, and can have the wrong sign where couplings compete.", "A coupling's neighbours are the number of such pairs that an atom of its first site has, on average.", "With the same couplings, quantum spins S would have mean-field and Curie–Weiss temperatures (S + 1)/S times as large as these classical ones.", "With a U the couplings and magnons may still be too strong. Classical spins order too low, which can hide that in the temperature.", "The remaining notes are on the crystal's structure and ground state.", "In our tests on oxides, the gap in r²SCAN with a U missed measured ones by 0.5 eV on average, and was about as often too wide as too narrow.", "r²SCAN+U can choose the wrong magnetic order, or give one to a crystal that really has none."], "caution": "Some of these results are doubtful; see the notes after them.", "structure": {"cell": {"a": 6.458, "b": 7.875, "c": 6.728, "beta": 115.14}, "sites": [["Mn", "4a", 0, 0, 0], ["S", "4e", 0, 0.3281, 0.25], ["O", "4e", 0, 0.9254, 0.25], ["O", "8f", 0.0991, 0.2229, 0.1295], ["O", "8f", 0.1797, 0.4382, 0.4079]], "relaxed_in": "r²SCAN+U (U = 1.7 eV on Mn)", "starting_structure": "a calculated one from the Alexandria database"}, "values": {"neel_temperature_K": null, "mean_field_temperature_K": 295, "curie_weiss_temperature_K": -313, "model_keeps_the_order": true, "magnon_bandwidth_meV": 49, "fastest_magnon_speed_km_per_s": 24, "slowest_magnon_speed_km_per_s": 1.7, "mean_spins_with_what_they_induce_μB": {"Mn": 3.0}, "chief_couplings": [{"pair": "Mn–Mn", "distance_Å": 3.36, "neighbours": 2, "spins": "opposed", "J_meV": -39.9}, {"pair": "Mn–Mn", "distance_Å": 5.29, "neighbours": 4, "spins": "parallel", "J_meV": 0.41}, {"pair": "Mn–Mn", "distance_Å": 6.73, "neighbours": 2, "spins": "parallel", "J_meV": -2.0}, {"pair": "Mn–Mn", "distance_Å": 7.26, "neighbours": 2, "spins": "opposed", "J_meV": 0.6}]}, "ground_state": {"method": "r²SCAN+U", "program": "dft", "energy_above_hull_meV_per_atom": 105, "magnetic_order": "antiferromagnetic"}, "notes_on_the_results": {"notes": ["They are fitted to E = −Σ J e·e over pairs of unit vectors, so a positive J favours parallel spins. There are 10 couplings, out to 7.3 Å, which take in those of longer bonds. Of the couplings, 6 are too small to tell from none, and taken as none. The fit has no separate term for one bond within that reach, at 6.82 Å, so its coupling is either missing or taken in by others. The fit misses the energies by 0.57 meV per spin, where those energies span 82 meV per spin.", "All of one atom's couplings add up to: Mn +76.2 meV. In such a sum each counts as positive where it favours this order. In the model, parallel spins lie 79 meV per spin above this order, with the structure held.", "In the model this order is stable against every small turn, so no spiral, canting or other order lies lower.", "In a classical Monte Carlo (UppASD) it orders at 30 K, against 295 K in mean field. Its couplings of over a twentieth of the strongest join the spins only into chains. The Monte Carlo's figure then rests on what little holds the order together, and on the shape of the sample that was simulated, so it isn't given as a value. Whether and where the real crystal orders would also depend on quantum fluctuations and on the anisotropy, which is left out.", "The remaining notes are on the crystal's structure and ground state.", "Another structure of this formula, one from the Materials Project in space group P-1, lies 10 meV per atom below the crystal."]}, "run_times": {"this_property": ["r²SCAN+U single point, 19 runs (spin-polarised): from 9 s (14 atoms, 128 k-points) to 27 s (28 atoms, 72 k-points) on 16 vCPUs (AMD EPYC), summing to 5.5 min.", "r²SCAN+U single point (14 atoms, 128 k-points, spin-polarised): 20 s on 4 vCPUs (AMD EPYC).", "UppASD, classical Heisenberg Monte Carlo temperature scan with the model's ground state and spin waves (4 spins and 20 couplings per cell, supercells of some thousands of spins): 14 s on 16 vCPUs (Intel Xeon).", "Together these used 93 vCPU-minutes."]}}